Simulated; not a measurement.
{"formula": "SbPS4", "space_group": "P-1", "property": "self-trapping of a carrier as a small polaron", "of": {"carrier": "hole"}, "method": {"name": "r²SCAN+rVV10 supercell at one k-point, searched from several distortions in PBEsol, with the carrier's self-interaction avoided by taking its energy from an orbital of the distorted, neutral cell and its forces from a run with a twentieth of it, and corrected for the cell's size", "program": "VASP 6.6.1, with our DFT code for the permittivities, and pydefect 0.10.1 for the correction", "known_error": "In 34 cases in oxides and halides, of which only three were free holes, it agreed with measurement on whether a carrier traps itself."}, "notes": ["The supercell has 144 atoms, and its images lie 12.6 Å apart. In that cell, at one mean-value k-point, away from Γ, VASP relaxed six starting distortions with PBEsol, and then with r²SCAN+rVV10 the lowest that stayed localised. In r²SCAN+rVV10, at that k-point, the undistorted cell's highest filled orbital is 81% on S and 19% on Sb, counting only what lies within spheres about the atoms. The hole's level is the energy of the highest filled orbital of the distorted, neutral cell.", "The values leave out spin–orbit coupling.", "The remaining notes are on the crystal's structure and ground state.", "The gap in r²SCAN+rVV10 is typically 20 to 30% too narrow, by our tests."], "caution": "Some of these results are doubtful; see the notes after them.", "values": {"trapping_energy_eV": null}, "structure": {"cell": {"a": 6.322, "b": 13.014, "c": 22.477, "alpha": 89.91, "beta": 90.07, "gamma": 93.39}, "sites": [["Sb", "2i", 0.085, 0.4965, 0.3203], ["Sb", "2i", 0.1194, 0.773, 0.0878], ["Sb", "2i", 0.1436, 0.9837, 0.342], ["Sb", "2i", 0.3522, 0.9945, 0.8212], ["Sb", "2i", 0.385, 0.2706, 0.5869], ["Sb", "2i", 0.4142, 0.4834, 0.8418], ["P", "2i", 0.066, 0.4323, 0.1751], ["P", "2i", 0.114, 0.7965, 0.4467], ["P", "2i", 0.1411, 0.023, 0.1287], ["P", "2i", 0.3572, 0.9337, 0.6752], ["P", "2i", 0.3999, 0.2946, 0.9451], ["P", "2i", 0.4267, 0.5197, 0.6295], ["S", "2i", 0.0066, 0.5787, 0.1997], ["S", "2i", 0.0317, 0.76, 0.3612], ["S", "2i", 0.0502, 0.9126, 0.1895], ["S", "2i", 0.1194, 0.9032, 0.8997], ["S", "2i", 0.1548, 0.1983, 0.5022], ["S", "2i", 0.1578, 0.9253, 0.6037], ["S", "2i", 0.189, 0.1911, 0.9845], ["S", "2i", 0.2133, 0.6468, 0.8476], ["S", "2i", 0.2424, 0.6308, 0.6615], ["S", "2i", 0.1953, 0.8671, 0.7469], ["S", "2i", 0.2645, 0.4458, 0.5601], ["S", "2i", 0.2671, 0.4364, 0.943], ["S", "2i", 0.211, 0.3665, 0.2474], ["S", "2i", 0.282, 0.938, 0.4431], ["S", "2i", 0.2838, 0.9471, 0.0599], ["S", "2i", 0.2626, 0.424, 0.1036], ["S", "2i", 0.301, 0.6949, 0.4873], ["S", "2i", 0.2962, 0.4068, 0.3998], ["S", "2i", 0.3539, 0.1345, 0.1595], ["S", "2i", 0.3331, 0.7017, 0.0025], ["S", "2i", 0.3852, 0.1469, 0.348], ["S", "2i", 0.4526, 0.0795, 0.7004], ["S", "2i", 0.4726, 0.2599, 0.8594], ["S", "2i", 0.4906, 0.409, 0.6901]], "relaxed_in": "r²SCAN+rVV10", "starting_structure": "a measured one from the Crystallography Open Database"}, "ground_state": {"method": "r²SCAN+rVV10", "program": "our DFT code", "energy_above_hull_meV_per_atom": 0, "magnetic_order": "none"}, "notes_on_the_results": {"notes": ["The numbers below aren't settled, and the hole may not be trapped at all, since it is spread over many atoms, and bound only by the correction for the cell's size.", "The hole may trap itself, but gains only 0.11 eV over a free one at the valence-band top, which is within this method's error. Its level lies 0.49 eV above that edge, and the distortion costs 0.38 eV of that.", "19% of its orbital is on one Sb, with 50% in all on four S nearby. The Sb's 5 bonds to S, of 2.52 to 2.98 Å, shorten by between 0.00 and 0.21 Å.", "These energies already include pydefect's correction for the cell's small size, mostly for the ions' polarisation beyond it. It lowers the hole's energy by 0.12 eV and deepens its level by 0.23 eV, but those parts depend on the supercell, and only the totals belong to the crystal. The correction uses a high-frequency permittivity of 5.0 to 7.0 by axis, and a static permittivity of 7 to 22 by axis.", "A lower state may have been missed, since the starting structures covered three of the 24 sites of S.", "Hopping barrier: not settled, since at a hop's midpoint the carrier spreads too far for this cell to show whether it is still bound."]}, "run_times": {"this_property": ["Our DFT code, r²SCAN single point, 2 runs (72 atoms): 3 s (6 k-points) and 3 s (24 k-points) on one H100 GPU.", "Our DFT code, r²SCAN single point with band energies, 3 runs (72 atoms, 6 k-points): from 24 s (bands at 14 k-points) to 55 s (bands at 32 k-points) on 16 vCPUs (AMD EPYC), summing to 2.2 min.", "Our DFT code, r²SCAN DFPT Γ-point phonons, permittivity and Born charges with their ground state (72 atoms, 8 k-points, further k-points of its own for the field's response): 53 min on 16 vCPUs (Intel Xeon).", "pydefect, finite-size charge corrections, 7 runs: 4 to 20 s each on 4 vCPUs (AMD EPYC), summing to 67 s."]}}